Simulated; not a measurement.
{"formula": "Ca3Zn11", "space_group": "Immm", "property": "relaxed structure and formation energy", "method": {"name": "r²SCAN", "program": "dft", "known_error": "On alloys and other crystals with few anions or none in our tests, it missed measured formation enthalpies by 0.05 eV per atom and volumes by 1.5% on average. Its competing phases and elements may have used any of our builds. Put on one zero, their energies agreed within 0.13 meV per atom in nine of ten, but about one magnetic run in fifty ended in another state."}, "notes": ["A learned potential took the relaxation's first steps, and DFT finished it. No distortion of lower symmetry was looked for, except any that an order of spins or orbitals brings, so the crystal may be unstable against one.", "The hull is built from a list of measured and predicted phases of these elements, in the same method. Most of those were relaxed by a learned potential and then loosely by DFT, which in a few left the potential's cell as it was.", "The states at the Fermi level are averaged over about 0.1 eV.", "A label such as Ca1 counts that element's sites, in the structure's order.", "The formation energy is relative to fcc Ca and hcp Zn.", "Our list of phases has no other structure of this formula, so none was compared."], "structure": {"cell": {"a": 4.33, "b": 9.018, "c": 12.941}, "sites": [["Ca", "2a", 0, 0, 0], ["Ca", "4i", 0, 0, 0.2983], ["Zn", "2d", 0.5, 0, 0.5], ["Zn", "4h", 0, 0.1949, 0.5], ["Zn", "8l", 0, 0.2844, 0.1294], ["Zn", "8l", 0, 0.356, 0.3347]], "relaxed_in": "r²SCAN", "before_relaxation": {"source": "a calculated one from the Open Quantum Materials Database", "space_group": "Immm", "cell": {"a": 4.393, "b": 9.03, "c": 13.082}, "sites": [["Ca", "2a", 0, 0, 0], ["Ca", "4i", 0, 0, 0.2967], ["Zn", "2d", 0.5, 0, 0.5], ["Zn", "4h", 0, 0.1901, 0.5], ["Zn", "8l", 0, 0.2857, 0.1321], ["Zn", "8l", 0, 0.3568, 0.3359]]}}, "values": {"formation_energy_eV_per_atom": -0.27, "energy_above_hull_meV_per_atom": 9, "cohesive_energy_eV_per_atom": 1.87, "band_gap_eV": 0.0, "states_at_fermi_level_per_eV_per_atom": 0.35, "unenhanced_sommerfeld_coefficient_mJ_per_K2_per_mol_of_atoms": 0.82, "density_g_per_cm3": 5.52, "volume_Å3_per_atom": 18.05, "magnetic_order": "none", "dimensions_of_bonding": 3, "is_polar": false, "nearest_neighbours_Å": {"Zn–Zn": 2.55, "Ca–Zn": 3.06}, "neighbours": {"Ca1": "16 Zn (4 at 3.06, 8 at 3.31 and 4 at 3.50 Å)", "Ca2": "16 Zn at 3.06 to 3.39 Å", "Zn1": "8 Zn (4 at 2.57 and 4 at 2.79 Å) and 4 Ca at 3.39 Å", "Zn2": "8 Zn (2 at 2.59, 4 at 2.74 and 2 at 2.79 Å) and 4 Ca (2 at 3.15 and 2 at 3.50 Å)", "Zn3": "6 Zn at 2.55 to 2.74 Å and 4 Ca (3 at 3.06 and 1 at 3.37 Å) [1 more Zn at 3.35 Å]", "Zn4": "5 Zn at 2.55 to 2.73 Å and 5 Ca (2 at 3.06, 1 at 3.24 and 2 at 3.31 Å)"}, "shortest_distances_of_other_pairs_Å": {"Ca–Ca": 3.86}, "lowest_mixture_of_other_formulas": [{"formula": "CaZn5", "space_group": "P6/mmm", "share_of_atoms": 0.714, "formation_energy_eV_per_atom": -0.263, "structure_is_from": "the Materials Project"}, {"formula": "CaZn2", "space_group": "Imma", "share_of_atoms": 0.286, "formation_energy_eV_per_atom": -0.318, "structure_is_from": "the Materials Project"}], "energy_above_that_mixture_meV_per_atom": 9}, "notes_on_the_results": {"notes": ["The relaxed crystal is itself among the listed phases, one built by analogy with a form of Yb₃Zn₁₁.", "No lower state came from starting with parallel spins."]}, "run_times": {"relaxation_and_ground_state": ["The learned potential PET-MAD, first guess at the structure, which DFT may not use (14 atoms): 14 s on 4 vCPUs (AMD EPYC).", "r²SCAN single point, 4 runs (14 atoms): from 16 s (135 k-points, light settings) to 30 s (135 k-points, spin-polarised, light settings) on 4 vCPUs (AMD EPYC), summing to 92 s.", "r²SCAN single point (14 atoms, 400 k-points): 12 s on 16 vCPUs (AMD EPYC).", "r²SCAN relaxation, 2 runs (14 atoms): 15 s (144 k-points, 7 steps) and 19 s (400 k-points, 5 steps) on 16 vCPUs (AMD EPYC).", "r²SCAN single point with band energies (14 atoms, 189 k-points, bands at 161 k-points): 19 s on 16 vCPUs (AMD EPYC).", "Together these used 24 vCPU-minutes."]}}